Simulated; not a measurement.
{"formula": "Cs2MoI2Cl4", "space_group": "I4/mmm", "property": "a calculation that gave no result", "of": {"calculation": "magnetocrystalline anisotropy", "settings": {"functional": "r2SCAN", "self-consistent": false}}, "method": {"name": "magnetocrystalline anisotropy, for the crystal as relaxed in r²SCAN+U+rVV10 (U = 2.7 eV on Mo)", "program": "dft"}, "notes": ["The remaining notes are on the crystal's structure and ground state.", "r²SCAN+U+rVV10 can choose the wrong magnetic order, or give one to a crystal that really has none."], "caution": "The crystal's structure or ground state is in some doubt; see the notes after the results.", "structure": {"cell": {"a": 7.745, "c": 10.242}, "sites": [["Cs", "4d", 0, 0.5, 0.25], ["Mo", "2a", 0, 0, 0], ["I", "4e", 0, 0, 0.2742], ["Cl", "8h", 0.218, 0.218, 0]], "relaxed_in": "r²SCAN+U+rVV10 (U = 2.7 eV on Mo)", "starting_structure": "a calculated one from the Alexandria database"}, "ground_state": {"method": "r²SCAN+U+rVV10", "program": "dft", "energy_above_hull_meV_per_atom": 78, "magnetic_order": "antiferromagnetic"}, "notes_on_the_results": {"notes": ["The anisotropy is not settled, since the spins' response to spin–orbit coupling could not be solved in second variation. Self-consistent runs, which don't need that response, weren't made.", "The remaining notes are on the crystal's structure and ground state.", "The gap in r²SCAN+U+rVV10 may be too narrow, but a U on Mo or W can also open a gap in a crystal that is really a metal."]}, "run_times": {"this_calculation": ["r²SCAN single point with force-theorem magnetic anisotropy, stopped by an error (18 atoms, 32 k-points, spin-polarised): 84 s on 16 vCPUs (Intel Xeon).", "r²SCAN single point (18 atoms, 32 k-points, spin-polarised): 97 s on 4 vCPUs (Intel Xeon).", "pymatgen, Ewald sums of magnetic dipoles: 2 s on 4 vCPUs (Intel Xeon).", "Together these used 29 vCPU-minutes."]}}